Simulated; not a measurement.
{"material": "amorphous SiO₂/largely crystalline HfO₂ with an oxide layer of 75% In and 25% Ge", "family": "dipole layers between amorphous silica and largely crystalline hafnia", "design": {"dopant": "Ge", "codopant": "In", "share": 75}, "added_cations_1e14_per_cm2": {"Ge": 1.81, "In": 5.44}, "method": "Learned potentials made this structure. NEP89 quenched the two films, and PET-MAD relaxed them, and then, with every mass set to 25 u, melted the middle of the stack at 5000 K, held it at 3200 K for 4.5 ps, cooled it to 1400 K in 9 ps and then to 100 K, and relaxed it. r²SCAN at 500 eV (PAW, Γ point, dipole correction) then relaxed it for up to 12 steps, towards 0.12 eV/Å. Atoms tagged 0 stayed where the potentials put them, and those tagged 2 moved as one body. The undoped stacks' and crystalline oxides' values were calculated beforehand in the DFT code, with the same PAW files. A threshold shift is the vacuum step of a blank, which is the same stack with a layer of HfO₂, less this stack's.", "check_against_measurements": "This method missed its check: for six elements, differences between mean shifts were 0.32 V off, where 0.25 was allowed and predicting no change gives 0.44. That supports a large change's direction, and not its size. The other quantities are unchecked. No measured shift was compared for Ge. No measured shift was compared for In.", "limits": "There is no silicon channel, gate metal or fixed charge, and the layer was put at the interface by hand. The potentials have no explicit long-range electrostatics. PET-MAD's energies favour large dipoles more than r²SCAN's do, so it probably exaggerates differences between layers. The slab's free faces can set its gap. The melt's height is fixed by an assumed volume for each oxide, which the added thickness mostly repeats.", "note": "This is one small glass. Its step scatters from glass to glass by 0.6 to 1.2 V, depending on the layer, so only the mean of many is a prediction. A state's shares are as the DFT code divides it among the atoms, and another division would give other shares.", "zero_of_the_shifts": "The blank only adds HfO₂ to HfO₂, which should shift nothing, yet its vacuum step lies 0.26 ± 0.05 V from that of the stack with no layer, for an unknown cause. So the zero of these shifts is unsure by about that much, and those from the blank were mostly more negative than the measured ones. This layer's mean shift is negative from the blank and positive from the stack with no layer, so the calculation doesn't show which way it moves a threshold.", "threshold_shift_of_all_cells_V": {"mean": -0.143, "standard_error": 0.076, "cells": 127, "mean_from_the_stack_with_no_layer": 0.118}, "r2SCAN": {"vacuum_step_hafnia_less_silica_eV": -1.76, "slab_gap_eV": 2.773, "highest_filled_state_shares": {"Si": 0.0, "O": 0.95, "Hf": 0.03, "In": 0.02, "Ge": 0.0}, "lowest_empty_state_shares": {"Si": 0.01, "O": 0.56, "Hf": 0.04, "In": 0.34, "Ge": 0.05}, "threshold_shift_V": 0.356, "largest_force_left_eV_per_angstrom": 0.088, "dopants": {"Ge": {"effective_coordination_number": 4.33, "oxygen_bond_angstrom": 1.805, "share_of_its_oxygens_on_Si": 0.0, "share_of_its_oxygens_on_Hf": 0.67}, "In": {"effective_coordination_number": 4.49, "oxygen_bond_angstrom": 2.142, "share_of_its_oxygens_on_Si": 0.1, "share_of_its_oxygens_on_Hf": 0.7}}, "Si_O_Si_bridges": 47, "oxygens_on_one_Si": 2, "O_O_bonds": 0}, "structure_from_the_learned_potentials": {"cell_angstrom": [10.5, 10.5, 29.0], "elements": "Si O Si O O Si Si O Si O O O O Si O Si O O O O Si O Si O O Si Si Si O O O O Si O O Si O O O Si O O O Si O Si O O O O O O O Si Si O O O O O O O Si Si Si O Si O O Si O O O Hf O O O Hf Hf O Hf O O O O O O O O O O Hf O O O Hf O O O Hf O O O O O Hf O O O Hf O Hf O Hf Hf O Hf O O O O O Hf Hf O Hf Hf O O O Hf O Hf Hf O O Hf O O O Hf O Hf Hf In O In Ge O O O O O In O In O Ge In O O O O In O", "tags": "000011000110111111111010000111101010110101001101010011001110000000001100122111212212122122211111112122112221221221221211122211112212211221222111111111111111111111111", "positions_angstrom": [[4.75, 7.036, 8.642], [2.42, 5.132, 5.896], [0.911, 1.338, 6.161], [9.968, 1.146, 5.392], [8.238, 0.624, 11.984], [7.32, 5.628, 9.292], [4.015, 5.354, 6.274], [6.361, 6.863, 8.852], [9.177, 10.267, 5.825], [10.274, 8.182, 9.897], [7.027, 1.273, 9.769], [8.077, 5.046, 7.995], [1.804, 2.446, 18.171], [4.181, 0.485, 11.062], [6.333, 4.634, 10.125], [0.124, 8.202, 11.49], [2.851, 4.872, 10.535], [9.621, 7.173, 12.28], [2.94, 1.276, 11.689], [2.22, 8.723, 9.296], [1.666, 4.687, 9.425], [4.184, 5.686, 7.883], [2.982, 8.266, 10.657], [8.884, 2.545, 8.107], [4.571, 6.675, 5.486], [6.017, 2.934, 6.249], [1.333, 4.062, 6.49], [6.938, 1.392, 11.402], [1.724, 7.811, 11.634], [6.985, 2.91, 11.943], [3.858, 9.413, 11.314], [9.097, 10.41, 7.465], [0.41, 3.507, 11.797], [2.568, 8.235, 5.505], [4.448, 2.895, 17.881], [8.727, 3.839, 7.134], [10.483, 9.757, 12.028], [4.524, 0.82, 9.483], [7.56, 3.459, 6.044], [8.804, 5.792, 11.871], [10.188, 4.301, 6.496], [5.568, 0.715, 11.894], [1.618, 2.688, 5.655], [0.97, 7.788, 8.858], [1.209, 6.194, 9.017], [9.772, 0.633, 11.491], [4.386, 8.223, 7.582], [0.044, 1.93, 12.141], [6.209, 0.022, 7.501], [9.841, 0.739, 9.891], [0.701, 8.116, 7.323], [10.209, 9.089, 5.305], [0.522, 3.809, 10.206], [3.121, 4.716, 12.169], [6.171, 10.5, 5.871], [0.667, 1.459, 7.761], [8.556, 5.981, 10.282], [4.72, 4.274, 12.224], [4.077, 7.191, 10.108], [5.818, 1.536, 5.41], [7.659, 10.104, 5.295], [1.819, 3.884, 8.011], [4.148, 8.184, 5.959], [5.887, 1.155, 8.61], [1.2, 8.951, 6.019], [4.926, 4.071, 5.856], [9.696, 1.158, 8.351], [5.078, 9.391, 5.37], [9.756, 4.539, 12.318], [6.267, 4.347, 11.732], [1.77, 10.483, 6.031], [5.759, 2.565, 7.82], [4.292, 7.78, 19.908], [4.375, 2.534, 23.281], [0.375, 9.538, 21.692], [4.208, 6.047, 17.998], [9.499, 0.804, 19.905], [5.426, 9.52, 19.523], [7.041, 7.784, 22.178], [2.944, 4.307, 16.367], [4.378, 6.033, 23.28], [3.232, 0.785, 23.703], [9.586, 4.27, 19.258], [5.674, 7.782, 23.65], [2.621, 2.415, 14.769], [0.377, 6.036, 21.692], [5.626, 9.536, 21.694], [6.851, 6.225, 17.995], [0.422, 4.284, 23.647], [8.151, 2.534, 21.889], [8.154, 6.034, 21.887], [2.954, 4.343, 18.381], [6.815, 7.814, 20.031], [9.578, 6.503, 17.734], [1.482, 4.241, 20.039], [5.463, 6.032, 19.607], [8.167, 5.2, 15.936], [1.55, 0.735, 19.962], [8.482, 4.284, 23.7], [0.207, 6.013, 19.553], [5.623, 2.535, 21.694], [3.234, 7.785, 23.702], [1.659, 5.997, 18.196], [1.528, 7.818, 19.993], [0.372, 2.533, 21.69], [9.627, 2.533, 23.277], [3.231, 4.285, 23.705], [5.544, 4.15, 15.48], [5.673, 4.283, 23.65], [9.63, 9.533, 23.281], [4.19, 0.763, 19.484], [9.626, 6.033, 23.278], [0.425, 0.785, 23.649], [4.503, 9.619, 15.797], [1.79, 4.284, 22.176], [2.904, 9.535, 21.89], [4.353, 2.614, 15.87], [5.626, 6.034, 21.693], [1.681, 9.579, 18.083], [4.345, 9.144, 17.813], [2.68, 7.67, 16.254], [8.484, 0.786, 23.705], [4.377, 9.534, 23.279], [7.04, 0.784, 22.179], [6.736, 0.794, 20.011], [0.208, 9.497, 19.586], [8.123, 7.897, 18.453], [7.084, 2.449, 18.074], [2.901, 2.535, 21.892], [2.904, 6.033, 21.89], [5.562, 2.603, 19.535], [5.674, 0.786, 23.652], [1.79, 0.784, 22.175], [2.932, 7.689, 18.345], [0.586, 0.504, 15.056], [8.152, 9.535, 21.896], [1.792, 7.784, 22.176], [3.158, 0.749, 16.772], [8.483, 7.781, 23.704], [0.424, 7.786, 23.648], [7.039, 4.284, 22.176], [9.496, 7.758, 19.901], [8.206, 0.755, 18.393], [0.19, 2.53, 19.505], [5.951, 6.054, 15.905], [2.984, 5.852, 13.304], [7.952, 4.327, 17.954], [2.699, 0.718, 18.457], [5.331, 0.871, 15.427], [9.417, 9.504, 17.976], [4.29, 4.313, 19.929], [6.797, 4.314, 19.956], [5.672, 7.995, 15.521], [2.152, 5.837, 15.187], [0.225, 7.144, 15.246], [1.254, 9.15, 15.753], [9.765, 2.022, 17.633], [9.793, 5.871, 16.045], [0.917, 2.379, 16.105], [0.382, 4.507, 15.753], [7.288, 5.456, 12.458], [2.965, 9.634, 14.468], [1.835, 3.723, 12.527], [2.176, 0.835, 13.534], [6.944, 9.585, 18.113]]}, "structure_after_r2SCAN": {"cell_angstrom": [10.5, 10.5, 29.0], "elements": "Si O Si O O Si Si O Si O O O O Si O Si O O O O Si O Si O O Si Si Si O O O O Si O O Si O O O Si O O O Si O Si O O O O O O O Si Si O O O O O O O Si Si Si O Si O O Si O O O Hf O O O Hf Hf O Hf O O O O O O O O O O Hf O O O Hf O O O Hf O O O O O Hf O O O Hf O Hf O Hf Hf O Hf O O O O O Hf Hf O Hf Hf O O O Hf O Hf Hf O O Hf O O O Hf O Hf Hf In O In Ge O O O O O In O In O Ge In O O O O In O", "tags": "000011000110111111111010000111101010110101001101010011001110000000001100122111212212122122211111112122112221221221221211122211112212211221222111111111111111111111111", "positions_angstrom": [[4.75, 7.036, 8.642], [2.42, 5.132, 5.896], [0.911, 1.338, 6.161], [9.968, 1.146, 5.392], [8.226, 0.626, 11.984], [7.335, 5.641, 9.287], [4.015, 5.354, 6.274], [6.361, 6.863, 8.852], [9.177, 10.267, 5.825], [10.276, 8.184, 9.898], [7.008, 1.301, 9.776], [8.077, 5.046, 7.995], [2.595, 2.932, 17.829], [4.177, 0.509, 10.945], [6.373, 4.63, 10.124], [0.115, 8.25, 11.493], [2.93, 4.79, 10.439], [9.606, 7.221, 12.293], [2.957, 1.434, 11.398], [2.212, 8.737, 9.286], [1.684, 4.692, 9.401], [4.184, 5.686, 7.883], [2.969, 8.288, 10.65], [8.884, 2.545, 8.107], [4.571, 6.675, 5.486], [6.017, 2.934, 6.249], [1.333, 4.062, 6.49], [6.939, 1.413, 11.406], [1.71, 7.854, 11.63], [7.049, 2.926, 11.957], [3.812, 9.472, 11.291], [9.097, 10.41, 7.465], [0.395, 3.567, 11.77], [2.568, 8.235, 5.505], [5.243, 3.42, 17.51], [8.727, 3.839, 7.134], [10.465, 9.796, 12.019], [4.518, 0.751, 9.38], [7.56, 3.459, 6.044], [8.804, 5.844, 11.864], [10.188, 4.301, 6.496], [5.524, 0.776, 11.842], [1.618, 2.688, 5.655], [0.97, 7.788, 8.858], [1.248, 6.208, 9.026], [9.764, 0.672, 11.492], [4.386, 8.223, 7.582], [0.013, 2.005, 12.09], [6.209, 0.022, 7.501], [9.822, 0.752, 9.891], [0.701, 8.116, 7.323], [10.209, 9.089, 5.305], [0.51, 3.879, 10.191], [3.197, 4.71, 12.06], [6.171, 10.5, 5.871], [0.667, 1.459, 7.761], [8.564, 6.02, 10.276], [4.762, 4.171, 12.18], [4.074, 7.218, 10.107], [5.818, 1.536, 5.41], [7.659, 10.104, 5.295], [1.819, 3.884, 8.011], [4.148, 8.184, 5.959], [5.887, 1.155, 8.61], [1.2, 8.951, 6.019], [4.926, 4.071, 5.856], [9.696, 1.158, 8.351], [5.078, 9.391, 5.37], [9.759, 4.598, 12.311], [6.313, 4.348, 11.726], [1.77, 10.483, 6.031], [5.759, 2.565, 7.82], [5.101, 8.293, 19.534], [5.195, 3.051, 22.889], [1.195, 10.055, 21.3], [4.971, 6.54, 17.63], [10.306, 1.312, 19.5], [6.231, 10.034, 19.12], [7.861, 8.301, 21.786], [3.601, 4.751, 16.042], [5.198, 6.55, 22.888], [4.052, 1.302, 23.311], [10.371, 4.791, 18.914], [6.494, 8.3, 23.258], [3.316, 2.889, 14.445], [1.197, 6.553, 21.3], [6.446, 10.054, 21.302], [7.61, 6.76, 17.6], [1.242, 4.801, 23.255], [8.971, 3.051, 21.497], [8.974, 6.552, 21.495], [3.748, 4.846, 18.041], [7.628, 8.335, 19.641], [10.297, 6.966, 17.355], [2.284, 4.753, 19.659], [6.259, 6.547, 19.223], [8.831, 5.768, 15.49], [2.359, 1.245, 19.608], [9.302, 4.802, 23.308], [0.986, 6.526, 19.172], [6.443, 3.053, 21.302], [4.053, 8.302, 23.31], [2.426, 6.503, 17.827], [2.337, 8.339, 19.609], [1.192, 3.05, 21.298], [10.447, 3.05, 22.885], [4.051, 4.802, 23.313], [6.221, 4.643, 15.116], [6.493, 4.8, 23.258], [10.45, 10.05, 22.889], [5.002, 1.271, 19.105], [10.446, 6.55, 22.886], [1.245, 1.302, 23.257], [5.192, 10.14, 15.394], [2.61, 4.802, 21.784], [3.724, 10.052, 21.498], [5.077, 3.069, 15.487], [6.446, 6.551, 21.301], [2.483, 10.114, 17.72], [5.143, 9.628, 17.423], [3.36, 8.152, 15.926], [9.304, 1.303, 23.313], [5.197, 10.052, 22.887], [7.86, 1.302, 21.787], [7.56, 1.309, 19.61], [1.01, 10.014, 19.207], [8.911, 8.417, 18.064], [7.884, 2.97, 17.678], [3.721, 3.052, 21.5], [3.724, 6.55, 21.498], [6.371, 3.116, 19.138], [6.494, 1.303, 23.26], [2.61, 1.301, 21.783], [3.727, 8.193, 17.981], [1.188, 1.044, 14.92], [8.972, 10.052, 21.504], [2.612, 8.302, 21.784], [4.004, 1.272, 16.435], [9.303, 8.299, 23.312], [1.244, 8.303, 23.256], [7.859, 4.802, 21.784], [10.302, 8.284, 19.501], [9.012, 1.276, 17.988], [0.983, 3.054, 19.146], [6.672, 6.551, 15.49], [3.174, 6.013, 12.982], [8.747, 4.864, 17.57], [3.494, 1.244, 18.097], [6.051, 1.358, 14.958], [10.244, 10.01, 17.562], [5.108, 4.824, 19.574], [7.614, 4.838, 19.558], [6.324, 8.479, 15.085], [2.81, 6.342, 14.953], [0.85, 7.754, 14.895], [1.87, 9.641, 15.513], [10.539, 2.619, 17.282], [10.444, 6.442, 15.624], [1.64, 3.006, 15.793], [1.036, 5.082, 15.423], [7.285, 5.508, 12.441], [3.542, 10.145, 14.224], [1.842, 3.796, 12.494], [2.594, 1.307, 13.361], [7.749, 10.106, 17.709]]}, "run_times": ["melt and quench of 2 cells with the learned potential PET-MAD, 64 runs (165 atoms): 2,403 to 6,592 s each on 4 vCPUs (AMD EPYC, Intel Xeon).", "r²SCAN relaxation, 128 runs (165 atoms): 144 to 1,420 s each on 16 vCPUs (AMD EPYC, Intel Xeon).", "HSE06 single point, 4 runs (165 atoms): 436 to 690 s each on 16 vCPUs (AMD EPYC, Intel Xeon)."]}